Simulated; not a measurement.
{"formula": "Ca13Nb3Si8O36", "space_group": "P1", "property": "orbital make-up of the electronic states", "method": {"name": "r²SCAN, with Löwdin's projections of the states", "program": "our DFT code", "known_error": "In our tests on 61 crystals, our DFT code and VASP agreed within 0.05 eV on a centre and 1 point on a share nine times in ten, but another choice of orbitals often changes a share by 10 to 60% of itself, and typically moves a centre by 0.1 eV, or by 0.3 for an early metal's d and 0.7 for a metal's p."}, "notes": ["Our DFT code projects the states on free atoms' orbitals, made orthogonal by Löwdin's method, and our own script averages over energy, so counts and shares are approximate.", "A shell's centre is the mean energy of the middle 80% of its filled states, over all its element's atoms, and its marks are the means around their 10% and 90% points. Its count includes its share of the bonds, so a formally empty shell has one too.", "What a shell has below the lowest energy that is counted, as in the 2s bands of N, O and F, is left out, so its count can be short.", "Energies are from the valence-band top, and states are counted down to −12 eV. A shell may have gaps between its marks, so its centre is a mean and needn't be a level. Weight in a distant band can pull a mark far out, and the centre too.", "The shares of the highest filled and the lowest empty state are means over any states that are degenerate with them. Those within 0.3 eV can differ, since a flatter band nearby can outweigh that state.", "The rest of the states lies in shells that aren't named, such as most elements' outer s, or in no orbital, as between the atoms. Most metals' empty p shells aren't projected on, so their neighbours' counts and shares take in part of that weight.", "The empty d shell of Ca is projected on for the shares, and not for the counts.", "The d shell of Ca is wide enough to take in part of the neighbours' states, so its weight in the filled states can be too high.", "The remaining notes are on the crystal's structure and ground state.", "r²SCAN can choose the wrong magnetic order, or give one to a crystal that really has none."], "caution": "The crystal's structure or ground state is in some doubt; see the notes after the results.", "structure": {"cell": {"a": 7.306, "b": 10.432, "c": 10.824, "alpha": 89.8, "beta": 70.73, "gamma": 89.8}, "sites": [["Ca", "1a", 0, 0, 0], ["Ca", "1a", -0.0018, 0.3092, 0.4978], ["Ca", "1a", 0.1333, 0.5187, 0.7359], ["Ca", "1a", 0.2931, 0.018, 0.4012], ["Ca", "1a", 0.3126, 0.2794, 0.8824], ["Ca", "1a", 0.4256, 0.8043, 0.641], ["Ca", "1a", 0.4436, 0.5006, 0.1321], ["Ca", "1a", 0.4965, 0.3196, 0.5091], ["Ca", "1a", 0.4978, -0.0001, 0.0084], ["Ca", "1a", 0.6137, 0.5275, 0.7614], ["Ca", "1a", 0.6419, 0.7834, 0.2421], ["Ca", "1a", 0.9298, 0.4883, 0.1496], ["Ca", "1a", 0.9286, 0.8051, 0.6408], ["Nb", "1a", 0.1225, 0.7888, 0.2523], ["Nb", "1a", 0.8134, 0.0135, 0.3852], ["Nb", "1a", 0.8173, 0.2922, 0.8795], ["Si", "1a", 0.1961, 0.0949, 0.6812], ["Si", "1a", 0.1973, 0.2097, 0.1885], ["Si", "1a", 0.3031, 0.7265, 0.9487], ["Si", "1a", 0.3052, 0.5934, 0.4417], ["Si", "1a", 0.626, 0.22, 0.1957], ["Si", "1a", 0.6253, 0.0736, 0.6994], ["Si", "1a", 0.7377, 0.7104, 0.9608], ["Si", "1a", 0.74, 0.5941, 0.449], ["O", "1a", 0.0008, 0.9033, 0.4271], ["O", "1a", 0.039, 0.1462, 0.816], ["O", "1a", 0.0415, 0.1512, 0.3219], ["O", "1a", 0.1589, 0.6671, 0.087], ["O", "1a", 0.1732, 0.9476, 0.6461], ["O", "1a", 0.1792, 0.3614, 0.1708], ["O", "1a", 0.2013, 0.6813, 0.5669], ["O", "1a", 0.215, 0.1326, 0.0562], ["O", "1a", 0.2227, 0.18, 0.551], ["O", "1a", 0.2535, 0.4454, 0.4746], ["O", "1a", 0.2801, 0.8791, 0.9456], ["O", "1a", 0.284, 0.6411, 0.3038], ["O", "1a", 0.3069, 0.659, 0.815], ["O", "1a", 0.3528, 0.885, 0.2183], ["O", "1a", 0.4002, 0.1731, 0.2197], ["O", "1a", 0.4, 0.1121, 0.714], ["O", "1a", 0.4075, 0.4016, 0.7076], ["O", "1a", 0.5154, 0.6795, 0.9586], ["O", "1a", 0.5405, 0.6178, 0.4106], ["O", "1a", 0.5785, 0.3806, 0.9432], ["O", "1a", 0.5835, 0.9182, 0.4348], ["O", "1a", 0.6391, 0.3709, 0.2113], ["O", "1a", 0.6475, 0.1464, 0.8257], ["O", "1a", 0.6485, 0.9224, 0.708], ["O", "1a", 0.6663, 0.1457, 0.3171], ["O", "1a", 0.7121, 0.6665, 0.5848], ["O", "1a", 0.7341, 0.6257, 0.0879], ["O", "1a", 0.7476, 0.1605, 0.0535], ["O", "1a", 0.7515, 0.8598, 0.9987], ["O", "1a", 0.7567, 0.1285, 0.5544], ["O", "1a", 0.7833, 0.4435, 0.45], ["O", "1a", 0.8726, 0.6637, 0.8191], ["O", "1a", 0.8861, 0.372, 0.7166], ["O", "1a", 0.8895, 0.6664, 0.3215], ["O", "1a", 0.9149, 0.9206, 0.2183], ["O", "1a", 0.9924, 0.3846, 0.9381]], "relaxed_in": "r²SCAN", "starting_structure": "a calculated one from the Materials Project"}, "values": {"filled_shells": {"Nb 4d": {"electrons_per_atom": 2.6, "centre_eV": -6.05, "lower_mark_eV": -7.8, "upper_mark_eV": -2.1}, "Si 3p": {"electrons_per_atom": 0.9, "centre_eV": -6.59, "lower_mark_eV": -8.9, "upper_mark_eV": -4.6}, "O 2p": {"electrons_per_atom": 5.2, "centre_eV": -4.95, "lower_mark_eV": -7.5, "upper_mark_eV": -3.2}}, "shares_within_0.3_eV_of_the_valence_band_top_percent": {"Nb 4d": 79, "O 2p": 16, "Ca 3d": 1, "the rest": 4}, "shares_within_0.3_eV_of_the_conduction_band_bottom_percent": {"Nb 4d": 74, "O 2p": 18, "Ca 3d": 2, "Si 3p": 1, "the rest": 5}, "shares_of_the_highest_filled_state_percent": {"Nb 4d": 78, "O 2p": 16, "Ca 3d": 1, "the rest": 4}, "shares_of_the_lowest_empty_state_percent": {"Nb 4d": 74, "O 2p": 18, "Ca 3d": 2, "Si 3p": 1, "the rest": 5}, "other_spins_edge_below_the_valence_band_top_eV": 2.27, "other_spins_edge_above_the_conduction_band_bottom_eV": 0.05, "top_and_bottom_have_opposite_spins": false}, "ground_state": {"method": "r²SCAN", "program": "our DFT code", "energy_above_hull_meV_per_atom": 12, "magnetic_order": "ferromagnetic", "kind_of_order_is_decided_in_this_method": false}, "notes_on_the_results": {"notes": ["The remaining notes are on the crystal's structure and ground state.", "The magnetic order is undecided, since the lowest states are too close to rank with confidence. The spins lie 7.3 Å or more apart and hardly couple, so they would be paramagnetic at all but the lowest temperatures.", "Without a U, the gap in r²SCAN of a compound with moments on an open d shell can be several times too narrow."]}, "run_times": {"this_property": ["Our DFT code, r²SCAN single point with density of states, 2 runs (60 atoms, 45 k-points, 288-point k-mesh for the density of states, spin-polarised): 21 to 43 min each on 16 vCPUs.", "Of these, the runs added for the analysis of the shells (methods run: r²SCAN) used 5.6 vCPU-hours.", "Of these, the runs added for the analysis of the band edges (methods run: r²SCAN) used 12 vCPU-hours.", "A calculation may also rest on runs that weren't added for it."]}}